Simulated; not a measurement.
{"formula": "SrBi2Ta2O9", "space_group": "Cmc2_1", "property": "a dopant's or impurity's charge states, levels and formation energy", "of": {"defect": "Fe on Bi's site"}, "series": ["Guests on Bi's site in SrBi2Ta2O9 (Cmc2_1)", "Fe on Bi's site in different crystals"], "results": {"r²SCAN": {"method": {"name": "r²SCAN supercell at one k-point, searched from several starting structures in PBEsol, corrected for its size, and set against HSE06's band edges", "program": "VASP 6.6.1 for the supercells and the alignment of the band edges, and our DFT code for the host's permittivities, gap in HSE06 and competing phases, with our own scripts for the search, the relaxations and the size correction", "known_error": "As it's run here, against 45 measured levels of 3d metals on a site (19 in Si or Ge), this method was 0.21 eV off on average, or 17% of the gap (101% at worst), and mostly too high, where guessing mid-gap is 24% off. Any that it didn't find in the gap (8) count as at its edge. That missed our pass mark, since it often mistook the change from one guest to another. As it's run here, 30 levels of 3d metals were 0.19 eV from measured ones on average, or 22% of their mean depth, and mostly too high. Any that it didn't find in the gap (1) count as at its edge. The tests of the method as it's run here weren't blind: the calculation, and our rules for which values count, were refined after results on those cases had been seen, though nothing was fitted to them. With earlier builds and no larger supercell, a blind test passed our mark on 28 levels of Ti to Cu, nearly all in tetrahedral semiconductors, whose depths were 0.18 eV from measured ones on average (21% of the mean depth), though both in gaps of over 3.5 eV were 0.8 eV too high. Formation energies were checked only for 8 interstitial 3d metals in Si, and were 0.43 eV (16%) from measured ones on average, and mostly too low.", "formation_energies": "They are VASP's, and aren't shifted to our DFT code's, since no repeat in that code gave one. Only one of the host's elements is set by our DFT code's formation energy of the host. VASP's PAW files here are lighter, and on 247 binary compounds such files' formation energies differed from our DFT code's by 2% on average, but by up to 0.6 eV an ion in oxides."}, "values": {"stable_charges": null, "transition_levels": null, "formation_energy_with_fermi_level_at_valence_band_top_eV": null, "formation_energy_with_fermi_level_in_mid_gap_eV": null}}, "HSE06": {"method": {"name": "HSE06 supercell at one k-point, with the atoms relaxed from where r²SCAN left them after a search in PBEsol, and corrected for its size", "program": "Our DFT code, after the semilocal runs in VASP 6.6.1, with our own scripts for the search, the relaxations and the size correction", "known_error": "As it's run here, against 45 measured levels of 3d metals on a site (19 in Si or Ge), this method was 0.18 eV off on average, or 16% of the gap (101% at worst), where guessing mid-gap is 24% off. Any that it didn't find in the gap (7) count as at its edge. That missed our pass mark, since it often mistook the change from one guest to another. As it's run here, 30 levels of 3d metals were 0.18 eV from measured ones on average, or 21% of their mean depth. Any that it didn't find in the gap (5) count as at its edge. The tests of the method as it's run here weren't blind: the calculation, and our rules for which values count, were refined after results on those cases had been seen, though nothing was fitted to them."}, "values": {"stable_charges": null, "transition_levels": null}}, "DD-RSH-CAM": {"method": {"name": "DD-RSH-CAM supercell at one k-point, with the atoms relaxed from where r²SCAN left them after a search in PBEsol, and corrected for its size", "program": "Our DFT code, after the semilocal runs in VASP 6.6.1, with our own scripts for the search, the relaxations and the size correction", "known_error": "As it's run here, against 42 measured levels of 3d metals on a site (19 in Si or Ge), this method was 0.23 eV off on average, or 19% of the gap (89% at worst), where guessing mid-gap is 24% off. Any that it didn't find in the gap (7) count as at its edge. That missed our pass mark, since it often mistook the change from one guest to another. It gave no value for 3 more. As it's run here, 27 levels of 3d metals were 0.44 eV from measured ones on average, or 51% of their mean depth. We count that as a miss. Any that it didn't find in the gap (7) count as at its edge. It gave no value for 3 more, which may be the harder ones. The tests of the method as it's run here weren't blind: the calculation, and our rules for which values count, were refined after results on those cases had been seen, though nothing was fitted to them."}, "values": {"stable_charges": null, "transition_levels": null}}}, "agreement": "No functional gave this defect settled charges or levels, so there are none to compare. At a charge of −1 their spins differ, with a net moment of 2 μB in r²SCAN and 4 μB in HSE06.", "explaining_quantities": {"about": "These are for the first supercell, and the charges that came out stable, except those whose energy is only an estimate. Each functional relaxes from the last one's structure, and stops once it's predicted to gain under 8 meV more (16 in r²SCAN, after its first step), so distances may be a few hundredths of an Å off its own minimum, or still the last one's. One k-point can split bonds that should be equal, by as much as 6% for a soft centre in a narrow gap, and so a splitting of that size doesn't show a real distortion. A guest's move off its site may be false too. Orbitals are Kohn–Sham ones at the supercell's one k-point, which misses the band edges, and count from that functional's own valence-band top with no correction for the cell's charge, so they aren't transition levels. The nearest atoms needn't all be bonded.", "host_band_edges_on_r²SCAN's_structure_with_the_mean_potentials_aligned": {"r²SCAN": {"valence_band_top_eV": 0.0, "conduction_band_bottom_eV": 2.92}, "HSE06": {"valence_band_top_eV": -0.57, "conduction_band_bottom_eV": 3.2}}, "r²SCAN": {"moments_and_shares": "within VASP's atomic spheres", "nearest_atoms_of_the_replaced_atom_Å": {"O": [2.18, 2.27, 2.32, 2.46, 2.53, 2.61]}, "by_charge": {"+5": {"is_settled": false, "nearest_atoms_Å": {"O": [1.73, 1.78, 1.8, 1.88, 1.95, 2.86]}, "guest_off_its_site_Å": 0.74, "largest_move_of_a_host_atom_Å": 1.55, "the_cell's_moment_μB": 2, "moment_on_the_guest_μB": 2.46, "highest_filled_orbital": {"eV": -0.07, "percent_on_the_guest": 5}, "lowest_empty_orbital": {"eV": 0.65, "percent_on_the_guest": 28}}, "+4": {"is_settled": false, "nearest_atoms_Å": {"O": [1.78, 1.82, 1.84, 1.87, 1.88, 2.91]}, "guest_off_its_site_Å": 0.67, "largest_move_of_a_host_atom_Å": 1.65, "the_cell's_moment_μB": 3, "moment_on_the_guest_μB": 2.8, "highest_filled_orbital": {"eV": 0.17, "percent_on_the_guest": 18}, "lowest_empty_orbital": {"eV": 0.96, "percent_on_the_guest": 27}}, "0": {"is_settled": false, "nearest_atoms_Å": {"O": [1.87, 1.97, 2.01, 2.03, 2.3, 3.06]}, "guest_off_its_site_Å": 0.54, "largest_move_of_a_host_atom_Å": 0.36, "the_cell's_moment_μB": 5, "moment_on_the_guest_μB": 4.05, "highest_filled_orbital": {"eV": 0.14, "percent_on_the_guest": 21}, "lowest_empty_orbital": {"eV": 2.31, "percent_on_the_guest": 88}}}}, "HSE06": {"moments_and_shares": "Hirshfeld's and Voronoi's, in our DFT code", "nearest_atoms_of_the_replaced_atom_Å": {"O": [2.13, 2.23, 2.31, 2.39, 2.55]}, "by_charge": {"+5": {"is_settled": false, "nearest_atoms_Å": {"O": [1.72, 1.78, 1.83, 1.91, 2.23]}, "guest_off_its_site_Å": 0.84, "largest_move_of_a_host_atom_Å": 1.18, "the_cell's_moment_μB": 2, "moment_on_the_guest_μB": 3.29, "highest_filled_orbital": {"eV": -0.11, "percent_on_the_guest": 1}, "lowest_empty_orbital": {"eV": 1.72, "percent_on_the_guest": 17}}, "+4": {"is_settled": false, "nearest_atoms_Å": {"O": [1.78, 1.83, 1.86, 1.87, 2.01]}, "guest_off_its_site_Å": 0.71, "largest_move_of_a_host_atom_Å": 1.57, "the_cell's_moment_μB": 3, "moment_on_the_guest_μB": 3.38, "highest_filled_orbital": {"eV": 0.01, "percent_on_the_guest": 6}, "lowest_empty_orbital": {"eV": 2.06, "percent_on_the_guest": 37}}, "0": {"is_settled": false, "nearest_atoms_Å": {"O": [1.86, 1.96, 1.98, 2.02, 2.34]}, "guest_off_its_site_Å": 0.5, "largest_move_of_a_host_atom_Å": 0.38, "the_cell's_moment_μB": 5, "moment_on_the_guest_μB": 4.21, "highest_filled_orbital": {"eV": 0.04, "percent_on_the_guest": 1}, "lowest_empty_orbital": {"eV": 3.71, "percent_on_the_guest": 81}}, "-1": {"is_settled": false, "nearest_atoms_Å": {"O": [2.07, 2.07, 2.1, 2.21, 2.29]}, "guest_off_its_site_Å": 0.39, "largest_move_of_a_host_atom_Å": 0.3, "the_cell's_moment_μB": 4, "moment_on_the_guest_μB": 3.69, "highest_filled_orbital": {"eV": 1.6, "percent_on_the_guest": 86}, "lowest_empty_orbital": {"eV": 4.09, "percent_on_the_guest": 0}}}}}, "structure": {"host": {"relaxed_in": "r²SCAN", "relaxed_by": "our DFT code", "cell": {"a": 25.143, "b": 5.553, "c": 5.558}, "sites": [["Sr", "4a", 0, 0.2478, 0], ["Bi", "8b", 0.1999, 0.2819, 0.0875], ["Ta", "8b", 0.0833, 0.2521, 0.4973], ["O", "4a", 0, 0.2068, 0.4833], ["O", "8b", 0.0675, 0.4914, 0.7453], ["O", "8b", 0.0836, 0.0127, 0.2263], ["O", "8b", 0.1567, 0.317, 0.4776], ["O", "8b", 0.2503, 0.0204, 0.2961]], "starting_structure": "a measured one from the Crystallography Open Database"}, "defect_in_r²SCAN": {"supercell_vectors_Å": [[0.0, 0.0, -11.117], [0.0, 11.105, -5.558], [12.571, -2.776, 0.0]], "the_16_nearest_atoms_from_the_guest_by_charge_Å": {"+5, not settled": [["O", 1.28, 0.55, 1.03], ["O", -1.03, 1.35, -0.54], ["O", -1.01, -0.51, 1.4], ["O", 1.0, 0.25, -1.57], ["O", 0.44, -1.89, -0.2], ["O", 1.11, -2.34, -1.21], ["Bi", -0.04, 1.71, -2.91], ["Bi", 0.06, 1.8, 2.86], ["Bi", 2.65, 2.11, -0.14], ["O", -3.36, 0.53, 0.75], ["Ta", -3.03, 1.88, -0.61], ["Ta", -2.92, -0.91, 2.09], ["O", 1.28, 3.31, 1.07], ["O", -1.06, -0.51, -3.54], ["O", 1.24, 3.1, -1.67], ["O", -2.99, -2.29, 0.65]], "+4, not settled": [["O", 1.26, 0.67, 1.06], ["O", -1.02, -0.47, 1.43], ["O", -1.06, 1.4, -0.56], ["O", 0.99, 0.33, -1.55], ["O", 0.36, -1.82, -0.3], ["O", 1.17, -2.33, -1.28], ["Bi", 0.08, 1.86, 2.78], ["Bi", -0.07, 1.78, -2.88], ["Bi", 2.62, 2.15, -0.13], ["O", -3.38, 0.6, 0.74], ["Ta", -2.99, 1.95, -0.62], ["Ta", -2.92, -0.84, 2.08], ["O", -1.08, -0.43, -3.56], ["O", -3.01, -2.21, 0.63], ["O", 1.27, 3.4, 1.07], ["O", 1.23, 3.19, -1.67]], "0, not settled": [["O", 1.1, 1.12, 1.01], ["O", 0.92, -1.58, 0.73], ["O", -1.34, -0.14, 1.5], ["O", 0.86, 0.62, -1.72], ["O", -1.37, 1.67, -0.79], ["O", 0.99, -2.09, -2.0], ["Bi", -0.24, 2.2, 2.52], ["Bi", 2.23, -0.65, 2.47], ["Bi", 2.33, 2.54, -0.28], ["Bi", -0.33, 1.96, -2.94], ["O", 3.34, -0.91, -0.94], ["Ta", -3.17, -0.5, 1.9], ["Bi", 2.17, -3.02, -0.35], ["O", -3.29, -1.88, 0.46], ["Bi", 2.19, -0.67, -3.05], ["O", -3.69, 0.9, 0.55]]}}}, "notes": {"on all the methods": ["Charges from +5 to −3 were calculated, in a supercell of 112 atoms whose images lie 11.1 Å apart. There, at one mean-value k-point, away from Γ, VASP relaxed 79 defect structures with PBEsol, and then, with r²SCAN, the best at each charge that the defect held. A relaxation stops, often at its first step in the second functional, once it is predicted to gain under 4 meV more in the first or 8 meV in the second (16 after its first step), and that gain is counted. One that runs out of steps may have up to 50 meV left. The size correction (after Kumagai and Oba) uses a static permittivity of 66 to 85 by axis.", "Every value leaves out spin–orbit coupling, which in r²SCAN narrows the host's gap by 0.02 eV (1%).", "The host was relaxed with its symmetry kept. On a coarser k-mesh that both codes took, VASP's gap with the supercell's PAW files differs from our DFT code's in HSE06 by −0.061 eV (−1.6%), and in DD-RSH-CAM by −0.062 eV (−1.4%). The conduction-band bottom is set by our DFT code's gap, so depths below it from VASP's cells would change by as much against VASP's own.", "DD-RSH-CAM's share of exact exchange comes from the electronic permittivity in r²SCAN, and wasn't made self-consistent. Fitted to the screening in the random-phase approximation on r²SCAN's bands, its inverse range is 1.40 Å⁻¹.", "The search can miss a lower structure. In the quickest 59 settled defects of a random sample, twelve further random starting structures at each charge that they held lowered the least energy at some Fermi level by over 0.1 eV in 8, in r²SCAN's first supercell, and by up to 1.3 eV (26% of that gap). This record's search had no such random structures.", "To scale any error here, 0.1 eV is 2.7% of this crystal's gap in HSE06. The tests and other runs of ours that the methods' notes cite mostly used earlier builds of the programs."], "on r²SCAN": ["At a charge of −1, HSE06's search found another spin lower, by up to 1.27 eV. That may not have been run or counted in r²SCAN, so its energy there may be too high, and a level wrong or missing.", "The band edges are HSE06's, by our DFT code, 3.8 eV apart, with the top placed by VASP. Aligned by the mean electrostatic potential, HSE06's valence-band top lies 0.57 eV below r²SCAN's, and its conduction-band bottom 0.28 eV above r²SCAN's, whose gap is 2.92 eV with the supercell's settings. Unless it is said below, a deep level stays put while those edges move, so its depth changes by that edge's shift.", "The defect's levels aren't settled, since at a charge of −1 a run didn't finish or didn't settle.", "The study goes on without counting those runs of the defect, so none of the numbers below is settled. As the Fermi level rises through the gap, the defect's charge goes from +5 to +4, then 0. (+5/+4) lies 0.78 eV above the valence-band top and 2.98 eV below the conduction-band bottom. (+4/0) lies 1.15 eV above the valence-band top and 2.62 eV below the conduction-band bottom. It takes more than one electron at once (negative U), and there the charge +3 lies 0.61 eV higher, +2 lies 0.18 eV higher and +1 lies 0.05 eV higher.", "At a charge of 0, with five unpaired electrons and 84% of the atoms' spin on one Fe, it has 5 O at 1.87 to 2.30 Å, where Bi had 5 O at 2.16 to 2.55 Å, and lies 0.5 Å off the site. At a charge of +4, with three unpaired electrons and 75% of the atoms' spin on one Fe, it has 5 O at 1.78 to 1.88 Å, where Bi had 5 O at 2.16 to 2.55 Å, and lies 0.7 Å off the site, and one O atom has moved 1.6 Å towards the defect's site, and two O have formed a bond of 1.37 Å. At a charge of +5, with two unpaired electrons and 62% of the atoms' spin on one Fe, it has 5 O at 1.73 to 1.95 Å, where Bi had 5 O at 2.16 to 2.55 Å, and lies 0.7 Å off the site, and one O atom has moved 1.6 Å towards the defect's site, and two O have formed a bond of 1.29 Å.", "Formation energy, not settled: 1.66 eV with the Fermi level in mid-gap (−3.72 eV at the valence-band top and 1.66 eV at the conduction-band bottom), under the conditions of growth that favour the defect most, with chemical potentials, counted from the elements at 0 K, of −2.59 eV for Fe and −1.73 eV for Bi, in equilibrium with solid Fe₂O₃ from the Materials Project and solid SrTa₂O₆ from the Materials Project. Where the energy is below zero, the defect would form until it had moved the Fermi level.", "At a charge of +1 the defect can capture an electron from the conduction-band bottom, which frees 2.67 eV. Its luminescence isn't settled, since its levels aren't, so these numbers are only for information. The atoms then move, by 4.4 amu^½ Å in mass-weighted distance, and give 1.13 eV to phonons, so the emission peaks at 1.55 eV. Of that relaxation, 0.28 eV is the correction for the cell's size, mostly for the ions' polarisation beyond it. The motion and its forces are only those within the cell. By the forces that set off that motion, the phonons' mean energy is 69 meV, and so the Huang–Rhys factor is 16. That makes the band 0.66 eV wide at half its height in the cold, and 0.71 eV at 300 K. The two states' parabolas cross 0.53 eV up, which is the classical barrier to capture without light. Any error in HSE06's gap passes into these energies. This capture is at the level (+1/0), 1.09 eV above the valence-band top and 2.67 eV below the conduction-band bottom. That isn't among the levels above, since the state at a charge of +1 misses being stable by 0.05 eV where it comes nearest. In that state, with four unpaired electrons and 85% of the atoms' spin on one Fe, it has 5 O at 1.87 to 1.98 Å, where Bi had 5 O at 2.16 to 2.55 Å, and lies 0.6 Å off the site.", "At a charge of +5 and −1 at least one starting structure didn't settle, or moved atoms too far out for this cell, and is left out. Where Fe has a partly filled d or f shell, its levels are less sure, since r²SCAN misplaces such a shell. The spin isn't settled, since with four unpaired electrons the charge of +5 lies only about 0.08 eV higher than with two. At a charge of +5 the correction for the cell's size is −0.3 eV. It takes the charge as a point, and hasn't been tested here at so high a charge, so what rests on that state is less sure than usual.", "The chemical potentials rest on energies at 0 K in r²SCAN, by our DFT code, of the elements, the host and any competing phases, each relaxed within its symmetry and searched for lower magnetic states in small cells. Those phases were picked from lists of known and predicted crystals by earlier calculations and learned potentials' estimates, so one may have been missed. Unmeasured cells that seem to be only the host with a little of the guest weren't counted.", "The formation energy depends only on the difference between the two chemical potentials, and other pairs may give the same.", "No charge more positive than +5 was calculated, though it may reach one, so a level may be missing, and the formation energy too high.", "Only the nearest neighbours are listed, so longer bonds may be left out."], "on HSE06": ["The defect's levels aren't settled, since at a charge of −1 a run didn't finish or didn't settle. The study goes on without counting those runs of the defect, so none of the numbers below is settled.", "Our DFT code then relaxed the perfect cell and ten of the defect's structures in HSE06, on the same lattice. The perfect cell's atoms moved by up to 0.07 Å, which gained 0.29 eV, and the defect's structures were given the same moves beforehand. The valence-band top and the gap of 3.76 eV are HSE06's by our DFT code for the crystal's own cell, whose atoms were relaxed likewise, but on a k-mesh and with its symmetry kept. That narrowed the gap by 0.01 eV.", "At each structure's end our DFT code searched for a lower electronic state, with the net spin free. The atoms were held in that search, so it can miss a state that is lower only once they have moved. At a charge of −1 the state that counts is that search's, with four unpaired electrons, and lies 1.27 eV below the state with two unpaired electrons from which the search began, which is part of its gain on relaxing.", "As the Fermi level rises through the gap, the defect's charge goes from +5 to +4, then 0, then −1. (+5/+4) lies 0.67 eV above the valence-band top and 3.09 eV below the conduction-band bottom. (+4/0) lies 1.03 eV above the valence-band top and 2.73 eV below the conduction-band bottom. It takes more than one electron at once (negative U), and there the charge +3 lies 1.34 eV higher, +2 lies 1.09 eV higher and +1 lies 0.57 eV higher. (0/−1) lies 2.53 eV above the valence-band top and 1.22 eV below the conduction-band bottom.", "Counting from the valence-band top, the study from r²SCAN's energies, in HSE06's gap of 3.77 eV on r²SCAN's structure, has (+5/+4) at 0.78 eV; (+4/0) at 1.15 eV.", "At a charge of −1, with four unpaired electrons and 93% of the atoms' spin on one Fe, it has 5 O at 2.07 to 2.29 Å, where Bi had 5 O at 2.12 to 2.57 Å, and lies 0.4 Å off the site. At a charge of 0, with five unpaired electrons and 84% of the atoms' spin on one Fe, it has 5 O at 1.86 to 2.34 Å, where Bi had 5 O at 2.12 to 2.57 Å, and lies 0.5 Å off the site. At a charge of +4, with three unpaired electrons and 69% of the atoms' spin on one Fe, it has 5 O at 1.78 to 2.01 Å, where Bi had 5 O at 2.12 to 2.57 Å, and lies 0.7 Å off the site, and one O atom has moved 1.6 Å towards the defect's site, and two O have formed a bond of 1.28 Å. At a charge of +5, with two unpaired electrons and 58% of the atoms' spin on one Fe, it has 5 O at 1.72 to 2.23 Å, where Bi had 5 O at 2.12 to 2.57 Å, and lies 0.8 Å off the site, and 2 O atoms have moved 0.9 to 1.2 Å off their sites, and two O have formed a bond of 1.20 Å.", "The defect's own relaxation in HSE06 gained 0.84 eV at +5, 0.77 eV at +4, 0.21 eV at +3, 0.12 eV at +2, 0.08 eV at +1, 0.04 eV at 0 and 1.33 eV at −1.", "At a charge of −1 the defect can capture a hole from the valence-band top, which frees 2.53 eV. Its luminescence isn't settled, since its levels aren't, so these numbers are only for information. The atoms then move, by 4.2 amu^½ Å in mass-weighted distance, and give 1.20 eV to phonons, so the emission peaks at 1.33 eV. Of that relaxation, 0.32 eV is the correction for the cell's size, mostly for the ions' polarisation beyond it. The motion and its forces are only those within the cell. By the forces that set off that motion, the phonons' mean energy is 61 meV, and so the Huang–Rhys factor is 20. That makes the band 0.64 eV wide at half its height in the cold, and 0.70 eV at 300 K. The two states' parabolas cross 0.37 eV up, which is the classical barrier to capture without light. Any error in HSE06's gap passes into these energies.", "At a charge of +5 and −1 at least one starting structure didn't settle, or moved atoms too far out for this cell, and is left out. Where Fe has a partly filled d or f shell, its levels are less sure, since its starting structures and spins come from semilocal functionals, and a hybrid too can misplace such a shell. At a charge of +5 the correction for the cell's size is 0.6 eV. It takes the charge as a point, and hasn't been tested here at so high a charge, so what rests on that state is less sure than usual.", "No charge more positive than +5 was calculated, though it may reach one, so a level may be missing, and the formation energy too high.", "Only the nearest neighbours are listed, so longer bonds may be left out."], "on DD-RSH-CAM": ["The defect's levels aren't settled, since at a charge of −1 a run didn't finish or didn't settle. The study goes on without counting those runs of the defect, so none of the numbers below is settled.", "Our DFT code then relaxed the perfect cell and ten of the defect's structures in DD-RSH-CAM, on the same lattice. The perfect cell's atoms moved by up to 0.13 Å, which gained 1.07 eV, and the defect's structures were given the same moves beforehand. The valence-band top and the gap of 4.43 eV are DD-RSH-CAM's by our DFT code for the crystal's own cell, whose atoms were relaxed likewise, but on a k-mesh and with its symmetry kept. That narrowed the gap by 0.03 eV. DD-RSH-CAM's share of exact exchange falls from 100% at short range to 19% at long range, which is the inverse of the crystal's electronic permittivity, and is half way between at 0.3 Å. Where a band edge is made of d levels whose shell isn't full, DD-RSH-CAM's gap can be far too wide: by 1 to 3 eV in the monoxides from MnO to NiO (Liu et al., 2020, J. Phys.: Condens. Matter 32, 015502). In our tests it is 0.7 eV too wide in TiO₂, whose shell is empty, and in LiCoO₂, whose cobalt has no moment, it is 6.5 eV where HSE06 gives 4.2.", "At each structure's end our DFT code searched for a lower electronic state, with the net spin free. The atoms were held in that search, so it can miss a state that is lower only once they have moved. For the states that count it found none more than 0.03 eV lower.", "Its levels in DD-RSH-CAM aren't settled, since not every run finished soundly.", "Counting from the valence-band top, the study from r²SCAN's energies, in HSE06's gap of 3.8 eV, has (+5/+4) at 0.78 eV; (+4/0) at 1.15 eV. That puts (+5/+4) 2.98 eV and (+4/0) 2.62 eV below HSE06's conduction-band bottom.", "These further numbers aren't settled. DD-RSH-CAM has only a state at a charge of 0, and so no level."]}, "run_times": ["HSE06 single point, with a search for lower states, in our DFT code (112 atoms): 26 s on one H200.", "HSE06 relaxation, with a search for lower states, in our DFT code (112 atoms): 28 s on one H100.", "HSE06 band edges of the host in our DFT code (28 atoms): 61 s on 16 vCPUs (AMD EPYC).", "HSE06 relaxation of the host's own cell in our DFT code (28 atoms): 318 s on 8 vCPUs (AMD EPYC).", "HSE06 band edges of the host in our DFT code (28 atoms): 111 s on 8 vCPUs (AMD EPYC).", "HSE06 relaxation, with a search for lower states, in our DFT code, 10 runs (112 atoms): 2,844 to 22,356 s each on 8 vCPUs (AMD EPYC, Intel Xeon).", "DD-RSH-CAM single point, with a search for lower states, in our DFT code (112 atoms): 41 s on one H200.", "DD-RSH-CAM relaxation, with a search for lower states, in our DFT code (112 atoms): 42 s on one H100.", "DD-RSH-CAM band edges of the host in our DFT code (28 atoms): 129 s on 16 vCPUs (AMD EPYC).", "DD-RSH-CAM relaxation of the host's own cell in our DFT code (28 atoms): 524 s on 8 vCPUs (AMD EPYC).", "DD-RSH-CAM band edges of the host in our DFT code (28 atoms): 783 s on 8 vCPUs (Intel Xeon).", "DD-RSH-CAM relaxation, with a search for lower states, in our DFT code, which ended unfinished, 9 runs: 21,602 to 21,671 s each on 8 vCPUs (AMD EPYC, Intel Xeon).", "DD-RSH-CAM relaxation, with a search for lower states, in our DFT code (112 atoms): 5,473 s on 8 vCPUs (AMD EPYC).", "HSE06 single point, with a search for lower states, in our DFT code (112 atoms): 3,643 s on 8 vCPUs (Intel Xeon)."]}